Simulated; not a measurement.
{"series": "Non-metal atoms through monolayer 1H-WS₂ with one S vacancy in the upper face", "what_changes": "the atom", "about": "These values are gathered from the members' own records, and the series may have further members that aren't given here. A pair of members is compared in the methods that have both. The methods disagree on it if two put it in opposite orders, each by more than any stated margin, and it's otherwise too close to tell if one is within that margin. Signs are counted likewise. A percentage is null where the mean size is within the margin. Agreement between methods doesn't show that they're right.", "quantities": [{"quantity": "the barrier for one neutral atom to pass through, from where it lands on the upper face (0 where it falls into the opening; a low one can hide a deep trap, as it leaves out the energy to get away), in eV", "methods_and_checks": ["Plane-wave PAW DFT in VASP 6.6.1, on a neutral, free-standing sheet. r²SCAN+rVV10 (in TaS₂ and NbS₂, rev-vdW-DF2) relaxed the minima and paths, which the learned potential PET-MAD-S 1.6 proposed, and the other functionals are single points at its structures. Energies are static, with no zero-point terms. This kind missed its only measured barrier: r²SCAN+rVV10 gives 4.2 eV for H through flat graphene, four times the 1.0 eV that one lab infers for it (Sun et al., arXiv:1912.09220), perhaps of another process. H's binding to graphene is within 3% of a value inferred from its lifetime on graphite, and Si's bond in graphene's vacancy within 4% of its imaged length. Six of seven observed sites or moments are right. The exception is H on h-BN, which is seen on B in a thin film, and here rests unbonded. Nothing is checked for the chalcogenides, or for a barrier at a defect. The search can miss a lower path or minimum. Two random cases that were searched again, harder and from another seed, gave the same within 1 meV, which is too few to say how often. The cell's size is still untested for atoms. The other functionals are at the main one's lattice constant, so part of their spread is strain. In graphene and h-BN, RPBE gains about 0.8 eV for each Å by which the sheet's bonds lengthen in all, which can be most of a low barrier, and rev-vdW-DF2 a third of that. "], "members": [{"member": "H", "r²SCAN+rVV10": 2.34, "HSE06+D3(BJ)": 2.38, "rev-vdW-DF2": 2.23, "RPBE+D3(0)": 2.22}, {"member": "B", "note": "In r²SCAN+rVV10 the top lies 2.2 eV under the free atom, so the barrier and any rate are only those of moving between two bound sites, and not of getting free.", "r²SCAN+rVV10": 2.98, "HSE06+D3(BJ)": 2.93, "rev-vdW-DF2": 2.9, "RPBE+D3(0)": 2.96}, {"member": "C", "note": "In r²SCAN+rVV10 the top lies 1.8 eV under the free atom, so the barrier and any rate are only those of moving between two bound sites, and not of getting free.", "r²SCAN+rVV10": 5.2, "HSE06+D3(BJ)": 5.29, "rev-vdW-DF2": 5.04, "RPBE+D3(0)": 4.99}, {"member": "N", "note": "There is no barrier to give, as no path gave a reliable top. The roughly relaxed images of a path with no reliable top rise to about 6.2 eV over the upper landing, in r²SCAN+rVV10 on the quicker settings, though they may have skipped a higher point, or lie over a lower way."}, {"member": "F", "note": "In r²SCAN+rVV10 the top lies 2.0 eV over the free atom, so a landed atom leaves the sheet more easily than it passes, unless leaving has as high a barrier, which wasn't calculated.", "r²SCAN+rVV10": 6.16, "HSE06+D3(BJ)": 6.42, "rev-vdW-DF2": 5.81, "RPBE+D3(0)": 6.05}, {"member": "Si", "note": "In r²SCAN+rVV10 the top lies 0.7 eV over the free atom, so a landed atom leaves the sheet more easily than it passes, unless leaving has as high a barrier, which wasn't calculated. In r²SCAN+rVV10 the cell's moment is 2 μB at the upper landing and 0 at the top, so the barrier assumes that the spin changes freely on the way.", "r²SCAN+rVV10": 4.42, "HSE06+D3(BJ)": 4.42, "rev-vdW-DF2": 4.33, "RPBE+D3(0)": 4.35}, {"member": "P", "note": "There is no barrier to give, as no path gave a reliable top. The roughly relaxed images of a path with no reliable top rise to about 5.6 eV over the upper landing, in r²SCAN+rVV10 on the quicker settings, though they may have skipped a higher point, or lie over a lower way."}, {"member": "S", "note": "In r²SCAN+rVV10 the top lies 1.2 eV over the free atom, so a landed atom leaves the sheet more easily than it passes, unless leaving has as high a barrier, which wasn't calculated. The guest is one of the sheet's own elements, so it can fill an empty site, or change places with one of the sheet's atoms. Only its own passage was searched, and such an exchange may be far easier, so no rate is given. At the top of the path the guest has pulled one of the sheet's atoms from its place.", "r²SCAN+rVV10": 7.36, "HSE06+D3(BJ)": 7.7, "rev-vdW-DF2": 7.15, "RPBE+D3(0)": 7.1}, {"member": "Cl", "note": "In r²SCAN+rVV10 the top lies 5.0 eV over the free atom, so a landed atom leaves the sheet more easily than it passes, unless leaving has as high a barrier, which wasn't calculated.", "r²SCAN+rVV10": 7.91, "HSE06+D3(BJ)": 8.16, "rev-vdW-DF2": 7.42, "RPBE+D3(0)": 7.61}, {"member": "Se", "note": "In r²SCAN+rVV10 the top lies 3.0 eV over the free atom, so a landed atom leaves the sheet more easily than it passes, unless leaving has as high a barrier, which wasn't calculated. At the top of the path the guest has pulled one of the sheet's atoms from its place.", "r²SCAN+rVV10": 8.35, "HSE06+D3(BJ)": 8.65, "rev-vdW-DF2": 8.13, "RPBE+D3(0)": 8.08}, {"member": "Br", "note": "In r²SCAN+rVV10 the top lies 6.4 eV over the free atom, so a landed atom leaves the sheet more easily than it passes, unless leaving has as high a barrier, which wasn't calculated.", "r²SCAN+rVV10": 8.67, "HSE06+D3(BJ)": 8.7, "rev-vdW-DF2": 8.26, "RPBE+D3(0)": 8.5}], "agreement": {"margin": 0.1, "all methods": {"on_each_member's_sign": {"agree": 9, "disagree": 0}, "on_each_pair's_order": {"agree": 35, "disagree": 0, "too_close_to_tell": 1}}, "HSE06+D3(BJ) against r²SCAN+rVV10": {"on_each_member's_sign": {"agree": 9, "disagree": 0}, "on_each_pair's_order": {"agree": 35, "disagree": 0, "too_close_to_tell": 1}, "mean_difference": 0.14, "mean_absolute_difference_as_percent_of_the_mean_size": 2.5, "mean_absolute_difference_in_changes_between_members_as_percent_of_their_mean_size": 6.2}, "rev-vdW-DF2 against r²SCAN+rVV10": {"on_each_member's_sign": {"agree": 9, "disagree": 0}, "on_each_pair's_order": {"agree": 36, "disagree": 0}, "mean_difference": -0.236, "mean_absolute_difference_as_percent_of_the_mean_size": 4.0, "mean_absolute_difference_in_changes_between_members_as_percent_of_their_mean_size": 6.2}, "RPBE+D3(0) against r²SCAN+rVV10": {"on_each_member's_sign": {"agree": 9, "disagree": 0}, "on_each_pair's_order": {"agree": 36, "disagree": 0}, "mean_difference": -0.17, "mean_absolute_difference_as_percent_of_the_mean_size": 2.9, "mean_absolute_difference_in_changes_between_members_as_percent_of_their_mean_size": 4.2}}}, {"quantity": "the atom's binding energy in the deepest minimum that was found at the opening with the sheet's atoms in their places, from the free atom (positive where it binds), in eV", "methods_and_checks": ["Plane-wave PAW DFT in VASP 6.6.1, on a neutral, free-standing sheet. r²SCAN+rVV10 (in TaS₂ and NbS₂, rev-vdW-DF2) relaxed the minima and paths, which the learned potential PET-MAD-S 1.6 proposed, and the other functionals are single points at its structures. Energies are static, with no zero-point terms. This kind missed its only measured barrier: r²SCAN+rVV10 gives 4.2 eV for H through flat graphene, four times the 1.0 eV that one lab infers for it (Sun et al., arXiv:1912.09220), perhaps of another process. H's binding to graphene is within 3% of a value inferred from its lifetime on graphite, and Si's bond in graphene's vacancy within 4% of its imaged length. Six of seven observed sites or moments are right. The exception is H on h-BN, which is seen on B in a thin film, and here rests unbonded. Nothing is checked for the chalcogenides, or for a barrier at a defect. The search can miss a lower path or minimum. Two random cases that were searched again, harder and from another seed, gave the same within 1 meV, which is too few to say how often. The cell's size is still untested for atoms. The other functionals are at the main one's lattice constant, so part of their spread is strain. In graphene and h-BN, RPBE gains about 0.8 eV for each Å by which the sheet's bonds lengthen in all, which can be most of a low barrier, and rev-vdW-DF2 a third of that. "], "members": [{"member": "H", "r²SCAN+rVV10": 2.5, "HSE06+D3(BJ)": 2.57, "rev-vdW-DF2": 2.48, "RPBE+D3(0)": 2.37}, {"member": "B", "r²SCAN+rVV10": 5.15, "HSE06+D3(BJ)": 5.42, "rev-vdW-DF2": 5.05, "RPBE+D3(0)": 4.91}, {"member": "C", "r²SCAN+rVV10": 6.99, "HSE06+D3(BJ)": 7.17, "rev-vdW-DF2": 7.14, "RPBE+D3(0)": 6.84}, {"member": "N", "r²SCAN+rVV10": 6.17, "HSE06+D3(BJ)": 6.15, "rev-vdW-DF2": 6.49, "RPBE+D3(0)": 6.1}, {"member": "F", "r²SCAN+rVV10": 4.16, "HSE06+D3(BJ)": 3.94, "rev-vdW-DF2": 4.19, "RPBE+D3(0)": 3.71}, {"member": "Si", "r²SCAN+rVV10": 3.75, "HSE06+D3(BJ)": 4.2, "rev-vdW-DF2": 3.67, "RPBE+D3(0)": 3.49}, {"member": "P", "r²SCAN+rVV10": 4.52, "HSE06+D3(BJ)": 5.01, "rev-vdW-DF2": 4.61, "RPBE+D3(0)": 4.33}, {"member": "S", "note": "At the top of the path the guest has pulled one of the sheet's atoms from its place.", "r²SCAN+rVV10": 6.14, "HSE06+D3(BJ)": 6.59, "rev-vdW-DF2": 6.18, "RPBE+D3(0)": 5.77}, {"member": "Cl", "r²SCAN+rVV10": 2.87, "HSE06+D3(BJ)": 3.14, "rev-vdW-DF2": 2.86, "RPBE+D3(0)": 2.51}, {"member": "Se", "note": "At the top of the path the guest has pulled one of the sheet's atoms from its place.", "r²SCAN+rVV10": 5.32, "HSE06+D3(BJ)": 5.88, "rev-vdW-DF2": 5.37, "RPBE+D3(0)": 4.98}, {"member": "Br", "r²SCAN+rVV10": 2.31, "HSE06+D3(BJ)": 2.72, "rev-vdW-DF2": 2.31, "RPBE+D3(0)": 1.97}], "agreement": {"margin": 0.1, "all methods": {"on_each_member's_sign": {"agree": 11, "disagree": 0}, "on_each_pair's_order": {"agree": 51, "disagree": 3, "too_close_to_tell": 1}}, "HSE06+D3(BJ) against r²SCAN+rVV10": {"on_each_member's_sign": {"agree": 11, "disagree": 0}, "on_each_pair's_order": {"agree": 52, "disagree": 2, "too_close_to_tell": 1}, "mean_difference": 0.265, "mean_absolute_difference_as_percent_of_the_mean_size": 6.8, "mean_absolute_difference_in_changes_between_members_as_percent_of_their_mean_size": 14.9}, "rev-vdW-DF2 against r²SCAN+rVV10": {"on_each_member's_sign": {"agree": 11, "disagree": 0}, "on_each_pair's_order": {"agree": 54, "disagree": 0, "too_close_to_tell": 1}, "mean_difference": 0.0427, "mean_absolute_difference_as_percent_of_the_mean_size": 1.8, "mean_absolute_difference_in_changes_between_members_as_percent_of_their_mean_size": 6.7}, "RPBE+D3(0) against r²SCAN+rVV10": {"on_each_member's_sign": {"agree": 11, "disagree": 0}, "on_each_pair's_order": {"agree": 53, "disagree": 0, "too_close_to_tell": 2}, "mean_difference": -0.264, "mean_absolute_difference_as_percent_of_the_mean_size": 5.8, "mean_absolute_difference_in_changes_between_members_as_percent_of_their_mean_size": 7.5}}}]}